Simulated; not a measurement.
{"formula": "Sr2AlGeAs", "space_group": "P2_1/m", "property": "spin–orbit splittings at the band edges", "method": {"name": "r²SCAN with spin–orbit coupling", "program": "dft", "known_error": "In our tests on 11 semiconductors with no atom heavier than tellurium, r²SCAN's split-off energies were typically 5% under the measured ones (in Carrier and Wei, arXiv:cond-mat/0403409), while its gaps are usually too narrow, and its spin splittings have had only one test against measurement (Sakano et al., arXiv:1205.3005)."}, "notes": ["The bands, and so the gap, were made self-consistent with spin–orbit coupling, with no atom moved.", "The crystal has an inversion, which with time reversal keeps every level twofold, so no band's spins are split.", "Coordinates of k are in the reciprocal axes of the conventional cell."], "caution": "The crystal's structure or ground state is in some doubt; see the notes after the results.", "values": {"r²SCAN_gap_without_the_coupling_eV": 0.35, "r²SCAN_gap_with_the_coupling_eV": 0.34, "valence_top_at": "Γ", "conduction_bottom_at": "near k = (0.31, 0.46, −0.23)", "valence_spin_splitting_meV": 0, "valence_spin_splitting_coefficient_α_eV_Å": 0, "conduction_spin_splitting_meV": 0, "conduction_spin_splitting_coefficient_α_eV_Å": 0}, "structure": {"cell": {"a": 7.631, "b": 4.271, "c": 9.416, "beta": 107.11}, "sites": [["Sr", "2e", 0.1755, 0.25, 0.4042], ["Sr", "2e", 0.2329, 0.25, 0.9604], ["Al", "2e", 0.5024, 0.25, 0.7288], ["Ge", "2e", 0.6838, 0.25, 0.3039], ["As", "2e", 0.8252, 0.25, 0.8242]], "relaxed_in": "r²SCAN+rVV10", "starting_structure": "a calculated one from the Alexandria database"}, "ground_state": {"method": "r²SCAN+rVV10", "program": "dft", "energy_above_hull_meV_per_atom": 81, "magnetic_order": "none"}, "notes_on_the_results": {"notes": ["Without the coupling, neither edge is a threefold level that lies clear of the other bands, so no split-off energy is given.", "The remaining notes are on the crystal's structure and ground state.", "In r²SCAN+rVV10, a gap as narrow as this crystal's is often half the real one, or less."]}, "run_times": {"this_property": ["r²SCAN single point, 2 runs (10 atoms): 10 s (36 k-points) and 25 s (140 k-points) on 4 vCPUs (Intel Xeon).", "r²SCAN single point with band energies (10 atoms, 80 k-points, bands at 142 k-points): 12 s on 16 vCPUs (Intel Xeon).", "r²SCAN single point with band energies, 3 runs (10 atoms, 80 k-points): from 15 s to 18 s (both of those: bands at 15 k-points) on 4 vCPUs (Intel Xeon), summing to 51 s.", "r²SCAN+SOC single point with band energies (10 atoms, 48 k-points, with a search for the band edges over many further k-points): 22 s on 16 vCPUs (Intel Xeon).", "Together these used 15 vCPU-minutes."]}}